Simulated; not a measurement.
{"formula": "SrBi2Ta2O9", "space_group": "I4/mmm", "property": "point defect", "of": {"defect": "O vacancy", "site": ["O", "8g", 0, 0.5, 0.0774]}, "method": {"name": "r²SCAN supercell at one k-point, searched from several starting structures in PBEsol, corrected for its size, and set against HSE06's band edges", "program": "VASP 6.6.1, with our DFT code for the band edges and the permittivity, and pydefect 0.10.1 for the correction", "known_error": "Seven anion vacancies' levels were 0.6 eV from measured ones on average; formation energies were 0.5 eV off for Schottky and Frenkel pairs, nearly all in halides, and a like calculation of neutral oxygen vacancies was 0.8 eV off."}, "notes": ["The band edges are HSE06's, by our DFT code, 3.6 eV apart. Aligned by the mean electrostatic potential, HSE06's valence-band top lies 0.72 eV below r²SCAN's, and its conduction-band bottom 0.24 eV above r²SCAN's, whose gap is 2.62 eV with the supercell's settings. These values leave out spin–orbit coupling, which narrows the ground state's gap by 0.43 eV. Unless it is said below, a deep level stays put while those edges move, so its depth changes by that edge's shift.", "The remaining notes are on the crystal's structure and ground state.", "A real form can lie above another if it is made at high pressure or temperature. DFT can also misrank two forms, as r²SCAN puts rutile above anatase, and hcp Co above bcc.", "With spin–orbit coupling a gap in r²SCAN is usually too narrow, so it needn't be nearer the real one than the gap without."], "caution": "Some of these results are doubtful; see the notes after them.", "structure": {"cell": {"a": 3.905, "c": 24.673}, "sites": [["Sr", "2a", 0, 0, 0], ["Bi", "4e", 0, 0, 0.2005], ["Ta", "4e", 0, 0, 0.4138], ["O", "2b", 0, 0, 0.5], ["O", "4d", 0, 0.5, 0.25], ["O", "4e", 0, 0, 0.3377], ["O", "8g", 0, 0.5, 0.0774]], "relaxed_in": "r²SCAN", "starting_structure": "a calculated one from the Materials Project"}, "values": {"stable_charges": null, "transition_levels": null, "formation_energy_with_fermi_level_at_valence_band_top_eV": null, "formation_energy_with_fermi_level_in_mid_gap_eV": null}, "ground_state": {"method": "r²SCAN", "program": "our DFT code", "energy_above_hull_meV_per_atom": 21, "magnetic_order": "none"}, "notes_on_the_results": {"notes": ["By its imaginary polar vibration the perfect crystal would distort at 0 K, and these numbers are for the undistorted form.", "Charges from +2 to 0 were calculated, in a supercell of 126 atoms whose images lie 11.7 Å apart. There, at one mean-value k-point, away from Γ, VASP relaxed 18 defect structures with PBEsol, and then, with r²SCAN, the best at each charge that the defect held. A relaxation stops, often at its first step in the second functional, once it is predicted to gain under 4 meV more in the first or 8 meV in the second, and that gain is counted. One that runs out of steps may have up to 50 meV left. The size correction (after Kumagai and Oba) uses a static permittivity taken as 41 to over 200 by axis. In our DFT code's perturbation theory with r²SCAN a polar vibration is imaginary, at 61i cm⁻¹, so the crystal has no static permittivity of its own, and that vibration is taken as real and very soft. Each of three sites of O had its own search through the charges. The numbers here are for the site O4, on which the defect costs least in PBEsol at a charge of +2. Of the four sites that O has, only three were calculated.", "The defect's levels aren't settled, since the perfect crystal itself gains by the distortion that the defect sets off.", "What follows is what came out all the same, and none of it is settled. Started from the distortion around one of the defect's states, the perfect supercell falls by 1.53 eV in PBEsol, and each state's energy may hold a gain of that kind. As the Fermi level rises through the gap, the defect's charge goes from +2 to +1, then 0. (+2/+1) is shallow: no deeper state of its electron was found, and a hydrogen-like model with a calculated band mass of 0.49 free-electron masses binds it by under 0.01 eV. (+1/0) is shallow: no deeper state of its electron was found, and a hydrogen-like model with a calculated band mass of 0.49 free-electron masses binds it by under 0.01 eV.", "At a charge of +2, one O atom nearby moves 2.4 Å, into the empty site (so that the vacancy is then on that atom's site), and then has 2 Ta at 1.96 to 2.12 Å and 2 Sr at 2.60 Å.", "At a charge of 0 it can rearrange, but the best such structure that was found misses being stable by 0.78 eV where it comes nearest: its 2 nearest Ta (at first 1.96 Å away) move about 0.05 Å inwards.", "Formation energy, not settled: −1.56 eV with the Fermi level in mid-gap (−5.15 eV at the valence-band top and 2.01 eV at the conduction-band bottom), under the conditions of growth that favour the defect most, with a chemical potential, counted from the element at 0 K, of −2.16 eV for O, in equilibrium with elemental Bi and solid SrTa₂O₆ from the Materials Project. Under the conditions that favour it least, it costs 1.06 eV more. Where the energy is below zero, the defect would form until it had moved the Fermi level. These energies put the crystal 3 meV per atom above its competing phases of other formulas, which is within the functional's error, so it is taken as level with them, which narrows the chemical potentials' range or fixes them.", "No run was made at a negative charge, since the search stops where PBEsol shows no level of the defect's own for more electrons, so such a state isn't ruled out.", "The levels on the other sites are only for information, and are from r²SCAN's energies, counted from HSE06's valence-band top. On O1 it costs 0.61 eV more in mid-gap, and has (+2/+1) shallow, under 0.01 eV from the conduction-band bottom by a hydrogen-like model; (+1/0) shallow, under 0.01 eV from the conduction-band bottom by a hydrogen-like model, though that isn't settled. On O3 it costs 0.75 eV more in mid-gap, and has (+2/0) at 2.97 eV, though that isn't settled. On O1 and O3 the levels aren't settled, since the perfect crystal itself gains by the distortion that the defect sets off. So a lower state on another site may have been missed.", "At a charge of +2 the vacancy has moved from the site that is named to a neighbouring one, which may be of another kind. Only the nearest neighbours are listed, so longer bonds may be left out. An element's sites are numbered in the order in which the structure lists them.", "The remaining notes are on the crystal's structure and ground state.", "The crystal lies 21 meV per atom above another structure of this formula, a measured one (COD 1525918) in space group Cmc2_1.", "Without spin–orbit coupling, a wide gap in r²SCAN of an oxide of Bi is typically within about 10% of the measured edge of absorption."]}, "run_times": {"this_property": ["Our DFT code, r²SCAN single point (14 atoms, 200 k-points): 12 s on 4 vCPUs (Intel Xeon Platinum 8488C).", "Our DFT code, HSE06 single point with band energies (14 atoms, 49 k-points, bands at 5 k-points): 60 s on 16 vCPUs (AMD EPYC).", "Our DFT code, r²SCAN single point with band energies (14 atoms, 144 k-points, bands at 4 k-points): 6 s on 4 vCPUs (AMD EPYC).", "Our DFT code, r²SCAN DFPT Γ-point phonons, permittivity and Born charges with their ground state (14 atoms, 49 k-points, further k-points of its own for the field's response): 21 s on 16 vCPUs (AMD EPYC).", "pydefect, finite-size charge corrections, 21 runs: 2 to 6 s each on 4 vCPUs, summing to 60 s.", "Its runs, timed or not, include those on the perfect crystal, and any on an element, but not those behind its hull of competing phases."]}}